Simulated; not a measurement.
{"formula": "Ti2Ta2VB6", "space_group": "Cmmm", "property": "orbital make-up of the electronic states", "method": {"name": "r²SCAN, with Löwdin's projections of the states", "program": "our DFT code", "known_error": "In our tests on 61 crystals, our DFT code and VASP agreed within 0.05 eV on a centre and 1 point on a share nine times in ten, but another choice of orbitals often changes a share by 10 to 60% of itself, and typically moves a centre by 0.1 eV, or by 0.3 for an early metal's d and 0.7 for a metal's p."}, "notes": ["Our DFT code projects the states on free atoms' orbitals, made orthogonal by Löwdin's method, and our own script averages over energy, so counts and shares are approximate.", "A shell's centre is the mean energy of the middle 80% of its filled states, over all its element's atoms, and its marks are the means around their 10% and 90% points. Its count includes its share of the bonds, so a formally empty shell has one too.", "Energies are from the Fermi level, and states are counted down to −17 eV. A shell may have gaps between its marks, so its centre is a mean and needn't be a level. Weight in a distant band can pull a mark far out, and the centre too.", "Densities of states are of both spins, and are converged to about 5%, except beside narrow peaks and in dips. Those at the Fermi level are averaged over about 0.1 eV, so beside a steep edge they take in its tail.", "The rest of the states lies in shells that aren't named, such as most elements' outer s, or in no orbital, as between the atoms. Most metals' empty p shells aren't projected on, so their neighbours' counts and shares take in part of that weight.", "These states are calculated without spin–orbit coupling, which would split Ta 5d."], "values": {"filled_shells": {"Ti 3d": {"electrons_per_atom": 2.9, "centre_eV": -2.24, "lower_mark_eV": -6.0, "upper_mark_eV": -0.6}, "Ta 5d": {"electrons_per_atom": 3.9, "centre_eV": -2.99, "lower_mark_eV": -7.4, "upper_mark_eV": -0.8}, "V 3d": {"electrons_per_atom": 3.8, "centre_eV": -2.63, "lower_mark_eV": -6.8, "upper_mark_eV": -0.6}, "B 2p": {"electrons_per_atom": 2.6, "centre_eV": -4.62, "lower_mark_eV": -9.1, "upper_mark_eV": -2.0}}, "states_at_the_fermi_level_per_eV_per_atom": 0.19, "mean_states_per_eV_per_atom_in_ranges_from_the_fermi_level": {"−1.5 to 0 eV": 0.42, "−0.3 to 0 eV": 0.24, "0 to 0.3 eV": 0.18, "0 to 1.5 eV": 0.35}, "shares_at_the_fermi_level_percent": {"Ti 3d": 34, "V 3d": 27, "Ta 5d": 26, "B 2p": 10, "the rest": 3}, "states_at_the_fermi_level_per_eV_per_atom_of_its_element": {"Ti 3d": 0.36, "Ta 5d": 0.28, "V 3d": 0.57, "B 2p": 0.036}}, "structure": {"cell": {"a": 3.061, "b": 22.33, "c": 3.221}, "sites": [["Ti", "4i", 0, 0.3887, 0], ["Ta", "4j", 0, 0.1921, 0.5], ["V", "2a", 0, 0, 0], ["B", "4i", 0, 0.2725, 0], ["B", "4j", 0, 0.0791, 0.5], ["B", "4j", 0, 0.4616, 0.5]], "relaxed_in": "r²SCAN", "starting_structure": "a calculated one from the Open Quantum Materials Database"}, "ground_state": {"method": "r²SCAN", "program": "our DFT code", "energy_above_hull_meV_per_atom": 83, "magnetic_order": "none"}, "notes_on_the_results": {"notes": ["Within 1.5 eV of the Fermi level the density of states, per eV and atom and averaged over about 0.1 eV, is highest (0.72) at −1.10 eV. It stays above half of that from −1.83 to −0.63 eV, which reaches beyond those 1.5 eV. Within 1.5 eV of the Fermi level it is lowest (0.17) at +0.15 eV."]}, "run_times": {"this_property": ["Our DFT code, r²SCAN single point with density of states (11 atoms, 1,584 k-points, 9,680-point k-mesh for the density of states): 28 s on 16 vCPUs (AMD EPYC)."]}}